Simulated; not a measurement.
{"title": "As (second layer) + Si (top layer) → As (top layer) + Si (second layer), on Si(001)-2×1, strained by −3.0% in its plane", "sort": "direct exchange between the top two layers", "process": "epitaxy on Si from the vapour, or its doping, pretreatment or contamination", "equation": "As (second layer) + Si (top layer) → As (top layer) + Si (second layer)", "surface": "Si(001)-2×1, strained by −3.0% in its plane: rows of dimers, eight to a cell. It is clean.", "series": [{"series": "direct exchange between the top two layers, as the strain changes (dopant: As; crystal: Si; face: (001)-2×1; cover: none)", "what_changes": "the strain", "here": "strained by −3.0% in its plane"}, {"series": "direct exchange between the top two layers, as the dopant changes (crystal: Si; face: (001)-2×1; cover: none; strain: strained by −3.0% in its plane)", "what_changes": "the dopant", "here": "As"}], "method": {"slab": "The slab has 7 atomic layers, and was built, before its strain, at the bulk's r²SCAN+rVV10 lattice constants. Its lowest two layers are held, as is the underside's ending of H. The top's reconstruction and cover were chosen, and weren't tested against others. For this record DFT relaxed all but the 64 held atoms of the slab's 144 (Si₁₁₁AsH₃₂), in a periodic cell of 14.91 by 14.91 Å at 90° (2.22 nm²) that is 22.5 Å high.", "dft": "Plane-wave PAW DFT in our DFT code, with a cutoff of 510 eV (around which the plane waves fade out), the single k-point (0.25, 0.25), Gaussian smearing of 0.02 eV and a dipole correction. Structures were converged on r²SCAN+rVV10's own forces, to 0.03 eV/Å unless a doubt says otherwise, by our optimiser, in which a learned potential only chooses the next point. Each energy is then a single point with a search for lower electronic states, magnetic ones included. The values in HSE06-D3(BJ), rev-vdW-DF2 and RPBE are such single points on r²SCAN+rVV10's structures, and not those methods' own minima or saddles. RPBE has no dispersion term, so can put a state that dispersion binds, as it does a large adsorbed molecule, far too high.", "search": "Paths were searched with the potential PET-MAD (PET-MAD-S 1.6, learned from r²SCAN without spin), with D3(BJ) added. It relaxed 32 chains of images to 2 given ends, and found 32 paths, repeats included. 3 of the lowest paths were then tried in DFT. The record gives one that runs downhill from the gas if there is one, and otherwise the lowest, preferring those without side reactions. Each saddle has a negative curvature in DFT, and was followed down on both sides. A lower path, or another reaction altogether, may exist.", "zero_point_terms": "They are harmonic, from the vibrations of 9 atoms at and around the reacting bonds, with all the others held. Each is for r²SCAN+rVV10's own states, and needn't suit a method whose value is between others.", "warnings": "The optimiser's points go through the program's interface for dynamics, which can warn of a trajectory's energy whenever the search jumps to an unrelated structure. A real change of electronic state at a given structure shows against its single point, and is then listed as a doubt."}, "known_errors": ["This sort of step hasn't been checked against measurements. Where 17 of our saddles' energies from the gas were set against experiments, mostly for small molecules on silicon and metals, r²SCAN+rVV10 was off by 0.38 eV on average (70% of their mean size), and too low in 16. On the same structures the error was 0.30 eV (55%) in rev-vdW-DF2, 0.28 eV (51%) in RPBE.", "In 94 random steps of this kind, a second search with two to four times the tries found a path more than 0.1 eV lower, or one with no barrier, in 6, where barriers averaged 1.0 eV. Six slower ones hadn't ended, and neither search can find a mechanism that wasn't among its routes.", "On our structures, mostly of non-metals, VASP's single points repeated 133 of r²SCAN+rVV10's barriers to 0.008 eV on average (1% of their mean size), and 159 reaction energies to 0.012 eV (1%). A finer k-mesh moved such values by under 0.01 eV on average (under 1%), and by 0.17 eV at most.", "Energies are electronic ones, extrapolated to no smearing, with no zero-point, thermal or entropy terms and no spin–orbit coupling. They hold for this slab and coverage, and the slab's size wasn't varied for this case."], "doubts": ["Some of these results are doubtful; see the notes after them."], "reacting_bonds": {"site_and_mechanism": "the two bonded atoms swap places directly, with no adatom or vacancy to help"}, "outcome": "8 saddles were found on the path.", "values": [{"quantity": "barrier", "definition": "The energy of saddle 7 less that of the surface before the step. It's the path's largest rise from a minimum to a later saddle. In rev-vdW-DF2 and RPBE, another of the path's saddles or minima gives a larger value, which is the one given.", "eV": {"r²SCAN+rVV10": 0.99, "HSE06-D3(BJ)": 1.34, "rev-vdW-DF2": 0.9, "RPBE": 0.87}, "agreement": "The slab's 3 methods with dispersion span 0.44 eV, or 44% of r²SCAN+rVV10's value.", "zero_point_term_to_add_eV": {"r²SCAN+rVV10": -0.02}}, {"quantity": "reverse barrier", "definition": "The energy of saddle 7 less that of the path's end. It's the largest such rise on the way back from the path's end. In rev-vdW-DF2 and RPBE, another of the path's saddles or minima gives a larger value, which is the one given.", "eV": {"r²SCAN+rVV10": 2.03, "HSE06-D3(BJ)": 2.3, "rev-vdW-DF2": 1.83, "RPBE": 1.82}, "agreement": "The slab's 3 methods with dispersion span 0.47 eV, or 23% of r²SCAN+rVV10's value.", "zero_point_term_to_add_eV": {"r²SCAN+rVV10": -0.03}}, {"quantity": "reaction energy", "definition": "The energy of the path's end less that of the surface before the step. It's negative where the step releases energy. The product is the minimum in which this path ends, and may not be the lowest.", "eV": {"r²SCAN+rVV10": -1.04, "HSE06-D3(BJ)": -0.97, "rev-vdW-DF2": -0.93, "RPBE": -0.95}, "agreement": "The slab's 3 methods with dispersion agree on the sign, and span 0.11 eV, or 11% of r²SCAN+rVV10's value. RPBE, without dispersion, has the same sign as r²SCAN+rVV10.", "zero_point_term_to_add_eV": {"r²SCAN+rVV10": 0.02}}], "rate_constants": {"about": "log₁₀ of rates in s⁻¹ over one saddle at one site, by harmonic transition-state theory. Each takes its method's energies, and r²SCAN+rVV10's quantum vibrations of the atoms that the zero-point terms cover, with those under 50 cm⁻¹ raised to that. The spread is that of the methods with dispersion. It isn't the whole error, since tunnelling, other paths, anharmonic motion and the other atoms' entropy are left out. None is given where a barrier is too low for the theory, or from a molecule that the method binds by under 3kT. They haven't been checked against measurements, and aren't rates of growth or etching.", "tables": [{"of": "From the surface before the step over saddle 7. In rev-vdW-DF2 and RPBE another saddle or minimum gives a larger rise, so there the step is probably slower.", "rates": [{"celsius": 400, "log10_per_second": {"r²SCAN+rVV10": 5.9, "HSE06-D3(BJ)": 3.3, "rev-vdW-DF2": 6.8, "RPBE": 7.2}, "spread_in_decades": 3.5}, {"celsius": 600, "log10_per_second": {"r²SCAN+rVV10": 7.6, "HSE06-D3(BJ)": 5.6, "rev-vdW-DF2": 8.3, "RPBE": 8.6}, "spread_in_decades": 2.7}, {"celsius": 800, "log10_per_second": {"r²SCAN+rVV10": 8.6, "HSE06-D3(BJ)": 7.0, "rev-vdW-DF2": 9.2, "RPBE": 9.5}, "spread_in_decades": 2.2}, {"celsius": 1000, "log10_per_second": {"r²SCAN+rVV10": 9.4, "HSE06-D3(BJ)": 8.0, "rev-vdW-DF2": 9.9, "RPBE": 10.1}, "spread_in_decades": 1.9}]}, {"of": "Backwards from the path's end over saddle 7. In rev-vdW-DF2 and RPBE another saddle or minimum gives a larger rise, so there the step is probably slower.", "rates": [{"celsius": 400, "log10_per_second": {"r²SCAN+rVV10": -1.5, "HSE06-D3(BJ)": -3.6, "rev-vdW-DF2": 0.3, "RPBE": 0.5}, "spread_in_decades": 3.9}, {"celsius": 600, "log10_per_second": {"r²SCAN+rVV10": 2.0, "HSE06-D3(BJ)": 0.4, "rev-vdW-DF2": 3.3, "RPBE": 3.5}, "spread_in_decades": 2.9}, {"celsius": 800, "log10_per_second": {"r²SCAN+rVV10": 4.2, "HSE06-D3(BJ)": 2.9, "rev-vdW-DF2": 5.3, "RPBE": 5.4}, "spread_in_decades": 2.4}, {"celsius": 1000, "log10_per_second": {"r²SCAN+rVV10": 5.7, "HSE06-D3(BJ)": 4.6, "rev-vdW-DF2": 6.6, "RPBE": 6.7}, "spread_in_decades": 2.0}]}]}, "notes": ["Where two minima follow each other on the path, the saddle between them wasn't located. They can differ in conformation or in bonding.", "HSE06-D3(BJ)'s values are less sure, since the program warned of the surface before the step, saddle 1, saddle 2, saddle 3, saddle 4, saddle 5, saddle 6, saddle 7, saddle 8 and the path's end (dispersion reference change, gap may close)."], "states": {"about": "All of these are r²SCAN+rVV10's, unless a key names another method. An atom's number is its place in the cell, and a bonded neighbour is any atom within about 1.3 times the sum of the covalent radii, which at a saddle can be a mere contact. Energies count from the surface before the step, with any arriving gas far away. An imaginary wavenumber is from DFT's curvature along a direction that the optimiser's model gave, so its size is a lower limit. Bader's charges are left out where their basins were doubtful, and on a slab with covalent bonds between like atoms, where their signs can mislead. Löwdin's are on another scale, and are too positive by the electrons that their orbitals miss, as their mean shows. Atoms' moments are Hirshfeld's. A slab's gap and edges are those of the whole thin slab at its k-points, surface states and underside included, so they aren't the material's own. Those points omit Γ, so they can overstate even the slab's gap, and serve only to compare states. The dipole is the whole cell's, and is positive where its positive end is on top.", "in_order": [{"state": "the surface before the step", "is": "a minimum", "energy_eV": 0.0, "bonded_neighbours_Å": {"As23": "Si11 2.36, Si39 2.38, Si38 2.40, Si7 2.47", "Si11": "Si27 2.29, Si12 2.32, As23 2.36"}, "loewdin_charges_e": {"As23": 0.04, "Si11": 0.31, "mean of all atoms": 0.04}, "moments_muB": {"cell": 1.0, "Si8": 0.55}, "gap_eV": {"r²SCAN+rVV10": 0.52, "HSE06-D3(BJ)": 0.83}, "band_edges_from_the_vacuum_eV": {"r²SCAN+rVV10": {"highest_filled": -5.12, "lowest_empty": -4.6}, "HSE06-D3(BJ)": {"highest_filled": -5.22, "lowest_empty": -4.39}}, "dipole_e_Å": -0.36}, {"state": "the path's start", "is": "a minimum", "energy_eV": 0.0}, {"state": "saddle 1", "is": "a saddle", "energy_eV": 0.78, "imaginary_wavenumber_per_cm": 154, "bonded_neighbours_Å": {"As23": "Si11 2.32, Si7 2.39, Si38 2.41, Si39 2.92", "Si11": "As23 2.32, Si27 2.32, Si12 2.37, Si39 2.52"}, "loewdin_charges_e": {"As23": -0.01, "Si11": 0.21, "mean of all atoms": 0.04}, "moments_muB": {"cell": 1.0, "As23": 0.27, "Si11": 0.12}, "gap_eV": {"r²SCAN+rVV10": 0.18, "HSE06-D3(BJ)": 0.47}, "dipole_e_Å": -0.33, "other_bonds_since_the_reactants": "Si11–Si39 formed"}, {"state": "intermediate 1", "is": "a minimum", "energy_eV": 0.69, "other_bonds_since_the_reactants": "Si11–Si39 formed, and As23–Si39 parted"}, {"state": "intermediate 2", "is": "a minimum", "energy_eV": 0.32, "other_bonds_since_the_reactants": "Si11–Si39 formed, and As23–Si39 parted"}, {"state": "saddle 2", "is": "a saddle", "energy_eV": 0.9, "imaginary_wavenumber_per_cm": 97, "bonded_neighbours_Å": {"As23": "Si7 2.31, Si11 2.34", "Si11": "As23 2.34, Si39 2.40, Si27 2.42, Si38 2.55, Si12 2.63"}, "loewdin_charges_e": {"As23": -0.06, "Si11": 0.15, "mean of all atoms": 0.04}, "moments_muB": {"cell": 1.0, "As23": 0.4, "Si7": 0.12}, "gap_eV": {"r²SCAN+rVV10": 0.44, "HSE06-D3(BJ)": 0.75}, "dipole_e_Å": -0.23, "other_bonds_since_the_reactants": "Si11–Si38, Si11–Si39 and Si12–Si39 formed, and As23–Si38 and As23–Si39 parted"}, {"state": "intermediate 3", "is": "a minimum", "energy_eV": 0.39, "other_bonds_since_the_reactants": "Si7–Si24, Si11–Si38, Si11–Si39, Si12–As23 and Si12–Si39 formed, and As23–Si38 and As23–Si39 parted"}, {"state": "saddle 3", "is": "a saddle", "energy_eV": 0.44, "imaginary_wavenumber_per_cm": 163, "bonded_neighbours_Å": {"As23": "Si11 2.37, Si7 2.44, Si12 2.45", "Si11": "As23 2.37, Si39 2.40, Si38 2.41, Si27 2.46, Si12 2.93"}, "loewdin_charges_e": {"As23": -0.03, "Si11": 0.14, "mean of all atoms": 0.04}, "moments_muB": {"cell": 1.0, "Si12": 0.31, "Si7": 0.11, "Si8": 0.11}, "gap_eV": {"r²SCAN+rVV10": 0.44, "HSE06-D3(BJ)": 0.68}, "dipole_e_Å": -0.21, "other_bonds_since_the_reactants": "Si7–Si24, Si11–Si38, Si11–Si39, Si12–As23 and Si12–Si39 formed, and As23–Si38 and As23–Si39 parted"}, {"state": "intermediate 4", "is": "a minimum", "energy_eV": 0.28, "other_bonds_since_the_reactants": "Si7–Si24, Si11–Si38, Si11–Si39 and Si12–As23 formed, and Si11–Si12, As23–Si38 and As23–Si39 parted"}, {"state": "saddle 4", "is": "a saddle", "energy_eV": 0.9, "imaginary_wavenumber_per_cm": 73, "bonded_neighbours_Å": {"As23": "Si11 2.37, Si7 2.41, Si12 2.61", "Si11": "Si39 2.29, Si38 2.33, Si7 2.46, As23 2.37"}, "loewdin_charges_e": {"As23": -0.03, "Si11": 0.03, "mean of all atoms": 0.04}, "moments_muB": {"cell": 1.0, "Si8": 0.52}, "gap_eV": {"r²SCAN+rVV10": 0.6, "HSE06-D3(BJ)": 0.9}, "dipole_e_Å": -0.29, "other_bonds_since_the_reactants": "Si7–Si11, Si11–Si38, Si11–Si39 and Si12–As23 formed, and Si11–Si12, Si11–Si27, As23–Si38 and As23–Si39 parted"}, {"state": "intermediate 5", "is": "a minimum", "energy_eV": 0.88, "other_bonds_since_the_reactants": "Si7–Si11, Si11–Si38, Si11–Si39 and Si12–As23 formed, and Si11–Si12, Si11–Si27, As23–Si38 and As23–Si39 parted"}, {"state": "saddle 5", "is": "a saddle", "energy_eV": 0.95, "imaginary_wavenumber_per_cm": 100, "bonded_neighbours_Å": {"As23": "Si11 2.37, Si7 2.46, Si12 2.59", "Si11": "Si39 2.27, Si38 2.32, Si7 2.38, As23 2.37"}, "loewdin_charges_e": {"As23": -0.05, "Si11": 0.06, "mean of all atoms": 0.04}, "moments_muB": {"cell": 1.0, "Si8": 0.5, "Si3": 0.36, "Si4": -0.31}, "gap_eV": {"r²SCAN+rVV10": 0.59, "HSE06-D3(BJ)": 0.87}, "dipole_e_Å": -0.27, "other_bonds_since_the_reactants": "Si7–Si11, Si11–Si38, Si11–Si39 and Si12–As23 formed, and Si11–Si12, Si11–Si27, As23–Si38 and As23–Si39 parted"}, {"state": "intermediate 6", "is": "a minimum", "energy_eV": 0.92, "other_bonds_since_the_reactants": "Si7–Si11, Si11–Si38, Si11–Si39 and Si12–As23 formed, and Si11–Si12, Si11–Si27, As23–Si38 and As23–Si39 parted"}, {"state": "saddle 6", "is": "a saddle", "energy_eV": 0.95, "imaginary_wavenumber_per_cm": 81, "bonded_neighbours_Å": {"As23": "Si11 2.37, Si7 2.50, Si12 2.60", "Si11": "Si39 2.27, Si38 2.32, Si7 2.36, As23 2.37"}, "loewdin_charges_e": {"As23": -0.05, "Si11": 0.07, "mean of all atoms": 0.04}, "moments_muB": {"cell": 1.0, "Si8": 0.27, "Si4": 0.24}, "gap_eV": {"r²SCAN+rVV10": 0.43, "HSE06-D3(BJ)": 0.6}, "dipole_e_Å": -0.32, "other_bonds_since_the_reactants": "Si7–Si11, Si11–Si38, Si11–Si39 and Si12–As23 formed, and Si11–Si12, Si11–Si27, As23–Si38 and As23–Si39 parted"}, {"state": "intermediate 7", "is": "a minimum", "energy_eV": 0.94, "other_bonds_since_the_reactants": "Si7–Si11, Si11–Si38, Si11–Si39 and Si12–As23 formed, and Si11–Si12, Si11–Si27, As23–Si38 and As23–Si39 parted"}, {"state": "saddle 7", "is": "a saddle", "energy_eV": 0.99, "imaginary_wavenumber_per_cm": 202, "bonded_neighbours_Å": {"As23": "Si11 2.37, Si7 2.49, Si12 2.58", "Si11": "Si39 2.28, Si38 2.32, Si7 2.36, As23 2.37"}, "loewdin_charges_e": {"As23": -0.05, "Si11": 0.07, "mean of all atoms": 0.04}, "moments_muB": {"cell": 1.0, "Si4": 0.29, "Si3": 0.29}, "gap_eV": {"r²SCAN+rVV10": 0.47, "HSE06-D3(BJ)": 0.7}, "dipole_e_Å": -0.33, "other_bonds_since_the_reactants": "Si7–Si11, Si8–Si35, Si11–Si38, Si11–Si39 and Si12–As23 formed, and Si11–Si12, Si11–Si27, As23–Si38 and As23–Si39 parted"}, {"state": "intermediate 8", "is": "a minimum", "energy_eV": 0.82, "other_bonds_since_the_reactants": "Si7–Si11, Si8–Si35, Si11–Si38, Si11–Si39 and Si12–As23 formed, and Si11–Si12, Si11–Si27, As23–Si38 and As23–Si39 parted"}, {"state": "saddle 8", "is": "a saddle", "energy_eV": 0.89, "imaginary_wavenumber_per_cm": 88, "bonded_neighbours_Å": {"As23": "Si11 2.36, Si12 2.55, Si7 2.56", "Si11": "Si39 2.27, Si38 2.32, Si7 2.37, As23 2.36"}, "loewdin_charges_e": {"As23": -0.04, "Si11": 0.09, "mean of all atoms": 0.04}, "moments_muB": {"cell": 1.0, "Si3": 0.37}, "gap_eV": {"r²SCAN+rVV10": 0.35, "HSE06-D3(BJ)": 0.55}, "dipole_e_Å": -0.33, "other_bonds_since_the_reactants": "Si7–Si11, Si8–Si35, Si11–Si38, Si11–Si39 and Si12–As23 formed, and Si11–Si12, Si11–Si27, As23–Si38 and As23–Si39 parted"}, {"state": "the path's end", "is": "a minimum", "energy_eV": -1.04, "bonded_neighbours_Å": {"As23": "Si27 2.40, Si11 2.40, Si12 2.42", "Si11": "Si39 2.31, Si38 2.35, Si7 2.37, As23 2.40"}, "loewdin_charges_e": {"As23": -0.1, "Si11": 0.14, "mean of all atoms": 0.04}, "moments_muB": {"cell": 1.0, "Si12": 0.57}, "gap_eV": {"r²SCAN+rVV10": 0.84, "HSE06-D3(BJ)": 1.18}, "dipole_e_Å": -0.28, "other_bonds_since_the_reactants": "Si7–Si11, Si11–Si38, Si11–Si39, Si12–As23 and As23–Si27 formed, and Si7–As23, Si11–Si12, Si11–Si27, As23–Si38 and As23–Si39 parted"}]}, "structures": {"about": "Positions in Å of the reacting groups and the atoms that hold them, with the vacuum along +z. The slab is periodic in its plane, so two bonded atoms may be printed a cell apart. The minima and saddles are r²SCAN+rVV10's.", "the path's start": "Si7 8.03 3.78 15.56; Si11 8.52 7.57 14.68; Si12 10.68 7.42 15.49; As23 7.58 5.54 13.90; Si27 7.51 9.50 13.99; Si38 5.55 5.62 12.62; Si39 9.41 5.56 12.37", "saddle 1": "Si7 8.07 3.50 15.59; Si11 8.52 7.24 14.42; Si12 10.61 7.38 15.54; As23 7.14 5.38 14.44; Si27 7.57 9.29 13.87; Si38 5.54 5.53 12.65; Si39 9.30 5.79 12.52", "saddle 2": "Si7 8.37 3.75 14.90; Si11 7.68 6.67 14.05; Si12 10.09 7.27 14.92; As23 6.71 5.19 15.59; Si27 7.46 9.07 13.82; Si38 5.70 5.70 12.76; Si39 9.35 5.70 12.61", "saddle 3": "Si7 8.97 3.95 15.00; Si11 7.55 6.64 13.88; Si12 10.23 7.06 14.97; As23 8.29 6.04 16.05; Si27 7.46 9.10 13.77; Si38 5.63 5.74 12.73; Si39 9.31 5.67 12.56", "saddle 4": "Si7 8.45 4.09 15.07; Si11 7.64 6.01 13.76; Si12 10.68 7.11 15.66; As23 8.24 6.28 16.05; Si27 7.52 9.56 13.73; Si38 5.61 5.63 12.68; Si39 9.44 5.66 12.39", "saddle 5": "Si7 8.40 4.04 15.18; Si11 7.66 5.76 13.72; Si12 10.65 7.11 15.65; As23 8.19 6.36 15.95; Si27 7.51 9.68 13.73; Si38 5.60 5.62 12.66; Si39 9.46 5.66 12.35", "saddle 6": "Si7 8.25 3.95 15.16; Si11 7.64 5.71 13.73; Si12 10.66 7.09 15.67; As23 8.20 6.32 15.95; Si27 7.50 9.71 13.73; Si38 5.59 5.62 12.65; Si39 9.44 5.68 12.34", "saddle 7": "Si7 8.24 3.95 15.18; Si11 7.64 5.70 13.72; Si12 10.68 7.06 15.64; As23 8.22 6.33 15.93; Si27 7.50 9.71 13.73; Si38 5.58 5.62 12.65; Si39 9.42 5.69 12.31", "saddle 8": "Si7 8.23 4.00 15.28; Si11 7.66 5.68 13.72; Si12 10.70 7.11 15.61; As23 8.23 6.49 15.86; Si27 7.52 9.60 13.80; Si38 5.59 5.61 12.66; Si39 9.43 5.67 12.30", "the path's end": "Si7 7.93 3.78 15.48; Si11 7.58 5.57 13.96; Si12 10.33 7.45 15.12; As23 7.93 7.46 15.39; Si27 7.58 9.35 13.96; Si38 5.60 5.60 12.69; Si39 9.29 5.61 12.40"}, "notes_on_the_results": {"doubts": ["In at least one state a bare dimer is flat, with opposed spins, where the clean face's are buckled. "]}, "run_times": ["r²SCAN+rVV10 relaxation in our DFT code, with the learned potential PET-MAD choosing the steps, 5 runs (144 atoms): 173 to 356 s each on 16 vCPUs (AMD EPYC).", "r²SCAN+rVV10 single point in our DFT code, with a search for lower electronic states, 23 runs (144 atoms): 105 to 425 s each on 16 vCPUs (AMD EPYC, Intel Xeon).", "search for the step's paths with the learned potential PET-MAD and D3(BJ) (144 atoms): 3,265 s on 16 vCPUs (Intel Xeon).", "r²SCAN+rVV10 search for saddles and their ends in our DFT code, with the learned potential PET-MAD choosing the steps (144 atoms): 17,057 s on 16 vCPUs (AMD EPYC).", "rev-vdW-DF2 single point in our DFT code, with a search for lower electronic states (144 atoms): 130 s on 16 vCPUs (AMD EPYC).", "RPBE single point in our DFT code, with a search for lower electronic states (144 atoms): 96 s on 16 vCPUs (AMD EPYC).", "HSE06-D3(BJ) single point in our DFT code, with a search for lower electronic states (144 atoms): 24 s on one H200.", "rev-vdW-DF2 single points on 9 structures in our DFT code, with a search for lower electronic states (144 atoms): 1,777 s on 16 vCPUs (AMD EPYC).", "RPBE single points on 9 structures in our DFT code, with a search for lower electronic states (144 atoms): 906 s on 16 vCPUs (AMD EPYC).", "HSE06-D3(BJ) single points on 9 structures in our DFT code, with a search for lower electronic states (144 atoms): 190 s on one H200.", "r²SCAN+rVV10 force constants by finite differences in our DFT code, 10 runs (144 atoms): 1,564 to 2,877 s each on 16 vCPUs (Intel Xeon)."]}